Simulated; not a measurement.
{"formula": "Zn5Al4", "space_group": "I4/mmm", "property": "relaxed structure and formation energy", "method": {"name": "r²SCAN", "program": "dft", "known_error": "On alloys and other crystals with few anions or none in our tests, it missed measured formation enthalpies by 0.05 eV per atom and volumes by 1.5% on average. Its competing phases and elements may have used any of our builds. Put on one zero, their energies agreed within 0.13 meV per atom in nine of ten, but about one magnetic run in fifty ended in another state."}, "notes": ["A learned potential took the relaxation's first steps, and DFT finished it. No distortion of lower symmetry was looked for, except any that an order of spins or orbitals brings, so the crystal may be unstable against one.", "The hull is built from a list of measured and predicted phases of these elements, in the same method. Most of those were relaxed by a learned potential and then loosely by DFT, which in a few left the potential's cell as it was.", "The states at the Fermi level are averaged over about 0.1 eV.", "A label such as Zn1 counts that element's sites, in the structure's order.", "The formation energy is relative to hcp Zn and fcc Al.", "Our list of phases has no other structure of this formula, so none was compared."], "structure": {"cell": {"a": 8.326, "c": 3.94}, "sites": [["Zn", "2a", 0, 0, 0], ["Zn", "8h", 0.3346, 0.3346, 0], ["Al", "8i", 0.328, 0, 0]], "relaxed_in": "r²SCAN", "before_relaxation": {"source": "a calculated one from the Alexandria database", "space_group": "I4/mmm", "cell": {"a": 8.472, "c": 3.967}, "sites": [["Zn", "2a", 0, 0, 0], ["Zn", "8h", 0.3344, 0.3344, 0], ["Al", "8i", 0.3288, 0, 0]]}}, "values": {"formation_energy_eV_per_atom": 0.04, "energy_above_hull_meV_per_atom": 40, "cohesive_energy_eV_per_atom": 2.37, "band_gap_eV": 0.0, "states_at_fermi_level_per_eV_per_atom": 0.28, "unenhanced_sommerfeld_coefficient_mJ_per_K2_per_mol_of_atoms": 0.67, "density_g_per_cm3": 5.29, "volume_Å3_per_atom": 15.18, "magnetic_order": "none", "dimensions_of_bonding": 3, "is_polar": false, "nearest_neighbours_Å": {"Zn–Al": 2.73, "Zn–Zn": 2.75}, "neighbours": {"Zn1": "4 Al at 2.73 Å and 8 Zn at 2.77 Å [cuboctahedron]", "Zn2": "6 Zn (2 at 2.75, 2 at 2.77 and 2 at 2.80 Å) and 6 Al (4 at 2.76 and 2 at 2.79 Å) [cuboctahedron]", "Al": "7 Zn (1 at 2.73, 4 at 2.76 and 2 at 2.79 Å) and 5 Al (4 at 2.83 and 1 at 2.86 Å) [cuboctahedron]"}, "lowest_mixture_of_other_formulas": [{"formula": "Zn", "share_of_atoms": 0.556}, {"formula": "Al", "share_of_atoms": 0.444}], "energy_above_that_mixture_meV_per_atom": 40}, "notes_on_the_results": {"notes": ["The relaxed crystal is itself among the listed phases, one from Alexandria.", "No lower state came from starting with parallel spins."]}, "run_times": {"relaxation_and_ground_state": ["The learned potential PET-MAD, first guess at the structure, which DFT may not use (9 atoms): 13 s on 4 vCPUs (AMD EPYC).", "r²SCAN single point, 5 runs (9 atoms): from 8 s (320 k-points, light settings) to 11 s (320 k-points, spin-polarised, light settings) on 4 vCPUs (AMD EPYC), summing to 51 s.", "r²SCAN relaxation (9 atoms, 320 k-points, 5 steps): 15 s on 4 vCPUs (AMD EPYC).", "r²SCAN relaxation (9 atoms, 648 k-points, 5 steps): 10 s on 16 vCPUs (AMD EPYC).", "r²SCAN single point with band energies (9 atoms, 320 k-points, bands at 159 k-points): 7 s on 16 vCPUs (AMD EPYC).", "Together these used 9.8 vCPU-minutes."]}}